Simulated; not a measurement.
{"formula": "WO3", "space_group": "P2_1/c", "property": "a dopant's or impurity's charge states, levels and formation energy", "of": {"defect": "interstitial Ni"}, "series": ["Guests between the atoms in WO3 (P2_1/c)", "Ni between the atoms in different crystals"], "results": {"r²SCAN": {"method": {"name": "r²SCAN supercell at one k-point, searched from several starting structures in PBEsol, corrected for its size, and set against HSE06's band edges, with the energies of the states that are stable or nearly so from a larger supercell of 160 atoms", "program": "VASP 6.6.1 for the supercells and the alignment of the band edges, and our DFT code for the host's permittivities, gap in HSE06 and competing phases, with our own scripts for the search, the relaxations and the size correction", "known_error": "As it's run here, against 10 measured levels of interstitials (all in Si or Ge), this method was 0.08 eV off on average, or 7% of the gap (18% at worst), where guessing mid-gap is 27% off. Any that it didn't find in the gap (2) count as at its edge. That passed our mark. The tests of the method as it's run here weren't blind: the calculation, and our rules for which values count, were refined after results on those cases had been seen, though nothing was fitted to them. Formation energies were checked only for 8 interstitial 3d metals in Si, and were 0.43 eV (16%) from measured ones on average, and mostly too low.", "formation_energies": "They are VASP's, all lowered by 0.10 eV, which is our DFT code's difference from it on single points at a charge of +2, each with its own elements. That is because VASP's PAW files here are lighter."}, "values": {"host_band_gap_in_HSE06_eV": 3.1, "stable_charges": null, "transition_levels": [{"charges": "+4/+3", "above_valence_band_eV": 0.74, "below_conduction_band_eV": 2.36}, {"charges": "+3/+2", "above_valence_band_eV": 1.5, "below_conduction_band_eV": 1.61}, {"charges": "+2/+1", "above_valence_band_eV": null, "below_conduction_band_eV": null}, {"charges": "+1/0", "above_valence_band_eV": null, "below_conduction_band_eV": null}], "formation_energy_with_fermi_level_at_valence_band_top_eV": {"+4": -6.76, "+3": -6.02, "+2": -4.52, "+1": null, "0": null}, "formation_energy_with_fermi_level_in_mid_gap_eV": -1.42, "growth_for_these_energies": {"favours_the_defect": "most", "chemical_potentials_from_elements_at_0_K_eV": {"Ni": -0.46}, "in_equilibrium_with": ["solid NiWO₄ from the Materials Project", "solid W₉O₂₆ (structure by analogy)"]}, "unpaired_electrons": {"+4": 0, "+3": 1, "+2": 2, "+1": 1, "0": 2}, "capture_of_a_carrier": {"charge_before": 3, "captures": "electron", "zero_phonon_line_eV": 1.61, "relaxation_energy_eV": null, "mean_phonon_energy_meV": null, "huang_rhys_factor": null, "classical_barrier_to_nonradiative_capture_eV": null, "emission_peak_if_radiative_eV": null, "emission_width_at_300_K_eV": null}}, "bader_charges": {"method": "Bader's partition of r²SCAN's density in our DFT code, on VASP's structures and spins, in units of e. They are usually much smaller than formal charges.", "by_the_cell's_charge": {"+4": {"guest": 1.55, "nearest_neighbours": [{"element": "O", "count": 6, "mean_charge": -1.03, "in_the_perfect_crystal": -1.06}]}, "+3": {"guest": 1.4, "nearest_neighbours": [{"element": "O", "count": 4, "mean_charge": -1.06, "in_the_perfect_crystal": -1.04}]}, "+2": {"guest": 1.35, "nearest_neighbours": [{"element": "O", "count": 6, "mean_charge": -1.12, "in_the_perfect_crystal": -1.06}]}, "0": {"guest": 1.32, "nearest_neighbours": [{"element": "O", "count": 6, "mean_charge": -1.15, "in_the_perfect_crystal": -1.06}]}}}, "second_code": {"method": "Our DFT code repeated the stable states in r²SCAN as single points on VASP's structures and spins, with its own PAW files and its own energies of the elements. It then searched each for a lower electronic state, with the spin free and the atoms held. The structures, the band edges, any change in a larger supercell and any hydrogen-like estimate are taken from the first calculation, so those aren't checked.", "levels_above_valence_band": {"(+4/+3)": {"VASP_eV": 0.74, "dft_eV": 0.69, "difference_as_percent_of_the_gap": -1.6}, "(+3/+2)": {"VASP_eV": 1.5, "dft_eV": 1.57, "difference_as_percent_of_the_gap": 2.4}}, "formation_energy_from_the_elements_in_mid_gap": {"VASP_eV": -1.78, "dft_eV": -1.88, "difference_as_percent": -5.4}, "search_by_charge": {"+4": "It found no state more than 0.05 eV lower.", "+3": "It found no state more than 0.05 eV lower.", "+2": "It found no state more than 0.05 eV lower.", "0": "It found no state more than 0.05 eV lower."}}, "g0w0": {"method": "Our DFT code ran G₀W₀ from r²SCAN, without spin–orbit coupling, on the host's own cell, with a k-mesh of 3×3×2, and on the defect's closed shells, with the supercell's 64 sites and one k-point. A closed shell's quasiparticle gives the level with the atoms held, and our own code corrects that for the cell's size, taking its charge as a point. VASP's energy of the relaxation that follows is added where an electron leaves, and subtracted where one arrives. A level that takes several electrons at once is the mean of its steps. These levels weren't converged in the cell's size or checked against measurements, and a d or f level can depend strongly on the functional from which G₀W₀ starts.", "host's_gap_eV": 3.21, "levels": {"(+4/+3)": {"r²SCAN's_level_as_percent_of_HSE06's_gap": 24, "G₀W₀'s_level_above_its_valence_band_eV": 0.63, "as_percent_of_its_gap": 20, "steps": [{"from_charge": 4, "to_charge": 3, "G₀W₀'s_level_with_the_atoms_held_eV": 1.75, "r²SCAN's_relaxation_energy_in_the_first_supercell_eV": 0.73, "change_in_a_larger_supercell_eV": -0.39}]}}}}, "HSE06": {"method": {"name": "HSE06 supercell at one k-point, with the atoms relaxed from where r²SCAN left them after a search in PBEsol, and also from where the other hybrid did, and corrected for its size, with r²SCAN's changes of energy in a larger supercell of 160 atoms", "program": "Our DFT code, after the semilocal runs in VASP 6.6.1, with our own scripts for the search, the relaxations and the size correction", "known_error": "As it's run here, against 9 measured levels of interstitials (all in Si or Ge), this method was 0.13 eV off on average, or 12% of the gap (28% at worst), where guessing mid-gap is 26% off. Any that it didn't find in the gap (2) count as at its edge. That missed our pass mark, since it lacked over a fifth of the levels. It gave no value for 1 more. The tests of the method as it's run here weren't blind: the calculation, and our rules for which values count, were refined after results on those cases had been seen, though nothing was fitted to them."}, "values": {"host_band_gap_eV": 3.17, "stable_charges": [3, 2, 0], "further_charges_may_be_stable": true, "transition_levels": [{"charges": "+3/+2", "above_valence_band_eV": 1.32, "below_conduction_band_eV": 1.85}, {"charges": "+2/0", "above_valence_band_eV": 2.52, "below_conduction_band_eV": 0.65, "doubt": "One of its states may have a widely spread carrier, so it is less sure"}], "capture_of_a_carrier": {"charge_before": 3, "captures": "electron", "zero_phonon_line_eV": 1.85, "relaxation_energy_eV": 1.61, "mean_phonon_energy_meV": null, "huang_rhys_factor": null, "classical_barrier_to_nonradiative_capture_eV": null, "emission_peak_if_radiative_eV": null, "emission_width_at_300_K_eV": null}}}, "DD-RSH-CAM": {"method": {"name": "DD-RSH-CAM supercell at one k-point, with the atoms relaxed from where r²SCAN left them after a search in PBEsol, and also from where the other hybrid did, and corrected for its size, with r²SCAN's changes of energy in a larger supercell of 160 atoms", "program": "Our DFT code, after the semilocal runs in VASP 6.6.1, with our own scripts for the search, the relaxations and the size correction", "known_error": "As it's run here, against 9 measured levels of interstitials (all in Si or Ge), this method was 0.23 eV off on average, or 20% of the gap (54% at worst), and mostly too high, where guessing mid-gap is 26% off. Any that it didn't find in the gap (2) count as at its edge. That missed our pass mark, since it lacked over a fifth of the levels. It gave no value for 1 more. The tests of the method as it's run here weren't blind: the calculation, and our rules for which values count, were refined after results on those cases had been seen, though nothing was fitted to them."}, "values": {"host_band_gap_eV": 3.86, "stable_charges": [4, 3, 2, 0], "further_charges_may_be_stable": true, "transition_levels": [{"charges": "+4/+3", "above_valence_band_eV": 0.87, "below_conduction_band_eV": 2.99}, {"charges": "+3/+2", "above_valence_band_eV": 1.04, "below_conduction_band_eV": 2.82}, {"charges": "+2/0", "above_valence_band_eV": 2.99, "below_conduction_band_eV": 0.87, "doubt": "One of its states may have a widely spread carrier, so it is less sure"}], "capture_of_a_carrier": {"charge_before": 3, "captures": "electron", "zero_phonon_line_eV": 2.82, "relaxation_energy_eV": 1.51, "mean_phonon_energy_meV": null, "huang_rhys_factor": null, "classical_barrier_to_nonradiative_capture_eV": null, "emission_peak_if_radiative_eV": 1.31, "emission_width_at_300_K_eV": null}}}}, "agreement": "The functionals HSE06 and DD-RSH-CAM agree that this defect can turn positive (a donor level), but not on its charges: in HSE06 it is stable at a charge of +3, +2 and 0; in DD-RSH-CAM at +4, +3, +2 and 0. A level counts here however deep it is, and needn't dope the crystal. Further charges may be stable in each. The defect has no settled list of charges in r²SCAN. Of the levels that can be compared, (+3/+2) differs most: r²SCAN, HSE06 and DD-RSH-CAM put it 48%, 42% and 27% of the way up their gaps, and differ by 21% of the gap. Levels that aren't settled in r²SCAN are left out of this comparison, and may differ more. These results aren't independent: the hybrids start from r²SCAN's structures and spins, or from each other's, and try no other charge, and r²SCAN takes HSE06's band edges. At a charge of +4 the two hybrids ended in different structures. Each tried the other's only where its notes say so, and no value of r²SCAN's comes from either.", "formation_energy_from_the_elements_in_mid_gap": {"about": "The guest comes from its element at 0 K, and any atom that it replaces returns to its own, so no compound limits their chemical potentials. The Fermi level is in the middle of HSE06's gap, and each method has its own lowest charge there. The elements have r²SCAN's structures and magnetic orders in each method, but for weak moments and moves worth under 0.05 eV, and any change that r²SCAN found in a larger supercell is added in each. Unless it's noted otherwise, the r²SCAN and rev-vdW-DF2 values are VASP's, shifted by our DFT code's difference from it on single points in r²SCAN. The HSE06 value comes from the same code and supercells as its levels, with no dispersion forces. The rev-vdW-DF2 value comes from single points in VASP on r²SCAN's structures and spins, at each charge within 0.5 eV of the lowest in r²SCAN. HSE06's and rev-vdW-DF2's formation energies haven't been checked against measurements. The charge in mid-gap is +2 in r²SCAN, +2 in HSE06, +3 in rev-vdW-DF2. HSE06's value rests on elemental Ni, and a hybrid is poorly suited to a magnetic metal.", "r²SCAN": {"program": "VASP, shifted towards our DFT code", "charge": 2, "energy_eV": -1.88}, "HSE06": {"program": "our DFT code", "charge": 2, "energy_eV": -2.39, "by_charge_with_fermi_level_at_valence_band_top_eV": {"+3": -6.87, "+2": -5.56, "0": -0.52}}, "rev-vdW-DF2": {"program": "VASP, shifted towards our DFT code", "charge": 3, "energy_eV": -1.47}, "agreement": {"on_the_sign": "they agree", "spread_eV": 0.92, "spread_as_percent_of_the_mean_size": 48}}, "explaining_quantities": {"about": "These are for the first supercell, and the charges that came out stable, except those whose energy is only an estimate. Each functional relaxes from the last one's structure, and stops once it's predicted to gain under 8 meV more (16 in r²SCAN, after its first step), so distances may be a few hundredths of an Å off its own minimum, or still the last one's. One k-point can split bonds that should be equal, by as much as 6% for a soft centre in a narrow gap, and so a splitting of that size doesn't show a real distortion. A guest's move off its site may be false too. Orbitals are Kohn–Sham ones at the supercell's one k-point, which misses the band edges, and count from that functional's own valence-band top with no correction for the cell's charge, so they aren't transition levels. The nearest atoms needn't all be bonded.", "host_band_edges_on_r²SCAN's_structure_with_the_mean_potentials_aligned": {"r²SCAN": {"valence_band_top_eV": 0.0, "conduction_band_bottom_eV": 2.1}, "HSE06": {"valence_band_top_eV": -0.67, "conduction_band_bottom_eV": 2.43}}, "host_static_permittivity_in_r²SCAN_principal_values": [10.3, 37.6, 60.6], "r²SCAN": {"moments_and_shares": "within VASP's atomic spheres", "by_charge": {"+4": {"is_settled": false, "nearest_atoms_Å": {"O": [1.85, 1.86, 1.87, 1.97, 2.02, 2.05]}, "largest_move_of_a_host_atom_Å": 0.5, "the_cell's_moment_μB": 0, "highest_filled_orbital": {"eV": 0.11, "percent_on_the_guest": 1}, "lowest_empty_orbital": {"eV": 1.18, "percent_on_the_guest": 51}}, "+3": {"is_settled": false, "nearest_atoms_Å": {"O": [1.77, 1.77, 1.84, 1.85]}, "largest_move_of_a_host_atom_Å": 0.39, "the_cell's_moment_μB": 1, "moment_on_the_guest_μB": 0.75, "highest_filled_orbital": {"eV": 0.06, "percent_on_the_guest": 35}, "lowest_empty_orbital": {"eV": 1.09, "percent_on_the_guest": 70}}, "+2": {"is_settled": false, "nearest_atoms_Å": {"O": [2.08, 2.09, 2.1, 2.14, 2.16, 2.2]}, "largest_move_of_a_host_atom_Å": 0.27, "the_cell's_moment_μB": 2, "moment_on_the_guest_μB": 1.66, "highest_filled_orbital": {"eV": 0.12, "percent_on_the_guest": 61}, "lowest_empty_orbital": {"eV": 2.42, "percent_on_the_guest": 4}}, "0": {"is_settled": false, "nearest_atoms_Å": {"O": [2.05, 2.1, 2.12, 2.14, 2.15, 2.15]}, "largest_move_of_a_host_atom_Å": 0.27, "the_cell's_moment_μB": 2, "moment_on_the_guest_μB": 1.64, "highest_filled_orbital": {"eV": 2.06, "percent_on_the_guest": 1}, "lowest_empty_orbital": {"eV": 2.18, "percent_on_the_guest": 1}}}}, "HSE06": {"moments_and_shares": "Hirshfeld's and Voronoi's, in our DFT code", "by_charge": {"+3": {"nearest_atoms_Å": {"O": [1.74, 1.74, 1.84, 1.84]}, "largest_move_of_a_host_atom_Å": 0.4, "the_cell's_moment_μB": 1, "moment_on_the_guest_μB": 0.84, "highest_filled_orbital": {"eV": 0.0, "percent_on_the_guest": 0}, "lowest_empty_orbital": {"eV": 2.8, "percent_on_the_guest": 68}}, "+2": {"nearest_atoms_Å": {"O": [2.06, 2.07, 2.08, 2.17, 2.21, 2.23]}, "largest_move_of_a_host_atom_Å": 0.27, "the_cell's_moment_μB": 2, "moment_on_the_guest_μB": 1.73, "highest_filled_orbital": {"eV": -0.04, "percent_on_the_guest": 1}, "lowest_empty_orbital": {"eV": 3.5, "percent_on_the_guest": 1}}, "0": {"nearest_atoms_Å": {"O": [2.04, 2.08, 2.08, 2.18, 2.2, 2.21]}, "largest_move_of_a_host_atom_Å": 0.28, "the_cell's_moment_μB": 2, "moment_on_the_guest_μB": 1.72, "highest_filled_orbital": {"eV": 2.59, "percent_on_the_guest": 0}, "lowest_empty_orbital": {"eV": 3.15, "percent_on_the_guest": 0}}}}, "DD-RSH-CAM": {"moments_and_shares": "Hirshfeld's and Voronoi's, in our DFT code", "by_charge": {"+4": {"nearest_atoms_Å": {"O": [2.11, 2.12, 2.13, 2.14, 2.15, 2.16]}, "largest_move_of_a_host_atom_Å": 0.43, "the_cell's_moment_μB": 0, "moment_on_the_guest_μB": 1.84, "highest_filled_orbital": {"eV": 0.11, "percent_on_the_guest": 0}, "lowest_empty_orbital": {"eV": 3.12, "percent_on_the_guest": 2}}, "+3": {"nearest_atoms_Å": {"O": [1.79, 1.79, 1.81, 1.82]}, "largest_move_of_a_host_atom_Å": 0.42, "the_cell's_moment_μB": 1, "moment_on_the_guest_μB": 1.25, "highest_filled_orbital": {"eV": -0.13, "percent_on_the_guest": 0}, "lowest_empty_orbital": {"eV": 3.77, "percent_on_the_guest": 40}}, "+2": {"nearest_atoms_Å": {"O": [2.06, 2.07, 2.08, 2.19, 2.25, 2.28]}, "largest_move_of_a_host_atom_Å": 0.31, "the_cell's_moment_μB": 2, "moment_on_the_guest_μB": 1.84, "highest_filled_orbital": {"eV": -0.11, "percent_on_the_guest": 0}, "lowest_empty_orbital": {"eV": 4.27, "percent_on_the_guest": 0}}, "0": {"nearest_atoms_Å": {"O": [2.05, 2.08, 2.09, 2.22, 2.24, 2.28]}, "largest_move_of_a_host_atom_Å": 0.29, "the_cell's_moment_μB": 2, "moment_on_the_guest_μB": 1.84, "highest_filled_orbital": {"eV": 2.77, "percent_on_the_guest": 0}, "lowest_empty_orbital": {"eV": 3.88, "percent_on_the_guest": 0}}}}}, "structure": {"host": {"relaxed_in": "r²SCAN", "relaxed_by": "our DFT code", "cell": {"a": 5.285, "b": 5.195, "c": 7.74, "beta": 91.36}, "sites": [["W", "4e", 0.2458, 0.2352, 0.2141], ["O", "4e", 0.0393, 0.5369, 0.2825], ["O", "4e", 0.2482, 0.1853, 0.494], ["O", "4e", 0.469, 0.5314, 0.7175]], "starting_structure": "a calculated one from the Materials Project"}, "defect_in_r²SCAN": {"supercell_vectors_Å": [[0.0, -10.39, 0.0], [10.571, 0.0, 0.012], [5.093, -5.195, 7.743]], "the_16_nearest_atoms_from_the_guest_by_charge_Å": {"+4, not settled": [["O", 0.38, -0.9, -1.58], ["O", 0.83, 1.4, -0.89], ["O", 1.74, -0.48, 0.49], ["O", -0.65, -1.8, 0.43], ["O", -1.58, 0.87, -0.9], ["O", 0.21, 0.94, 1.81], ["W", 2.16, 0.0, -1.72], ["W", -0.7, 2.7, -1.17], ["W", -0.62, -2.73, -1.2], ["W", 2.0, -0.02, 2.32], ["O", -0.83, 3.06, 0.53], ["O", -2.23, -1.58, -1.71], ["O", 0.7, -1.45, 2.86], ["O", -2.31, 1.44, 2.2], ["O", -3.45, -0.38, 0.51], ["O", -2.02, -1.2, 2.77]], "+3, not settled": [["O", 0.24, -0.2, -1.74], ["O", -0.29, 0.24, 1.73], ["O", -1.14, -1.45, 0.04], ["O", 1.1, 1.49, -0.04], ["W", 1.33, 1.56, -1.91], ["W", -1.58, -1.37, 1.87], ["O", 2.28, -0.18, 1.67], ["O", -2.33, 0.24, -1.67], ["W", 1.24, 1.42, 2.27], ["W", -1.3, -1.37, -2.3], ["O", 0.13, -2.35, 2.26], ["O", -0.2, 2.46, -2.25], ["O", 2.86, 0.33, -1.79], ["O", -2.96, -0.25, 1.74], ["O", -0.18, -2.76, -2.24], ["O", 0.13, 2.82, 2.18]], "+2, not settled": [["O", -0.54, -1.03, 1.72], ["O", -2.01, -0.44, -0.39], ["O", -0.98, 1.43, 1.19], ["O", -0.38, 0.96, -1.88], ["O", 1.57, 0.96, 1.13], ["O", 0.55, -2.09, -0.39], ["W", -2.19, -0.13, 1.85], ["W", 0.41, 2.68, 1.32], ["O", 0.56, 2.98, -0.4], ["W", -2.21, -0.08, -2.15], ["W", 0.53, -2.76, 1.31], ["O", 2.06, -1.57, 1.81], ["O", -0.88, -1.52, -2.64], ["O", 2.15, 1.45, -2.05], ["O", 3.28, -0.37, -0.36], ["O", 1.81, -1.16, -2.58]], "0, not settled": [["O", -0.96, 1.4, 1.15], ["O", -2.0, -0.47, -0.4], ["O", -0.59, -1.07, 1.73], ["O", -0.4, 0.98, -1.86], ["O", 1.58, 0.95, 1.1], ["O", 0.55, -2.04, -0.41], ["W", -2.2, -0.05, 1.84], ["W", 0.54, 2.63, 1.29], ["W", -2.13, -0.07, -2.15], ["W", 0.57, -2.68, 1.3], ["O", 0.63, 2.99, -0.42], ["O", 2.04, -1.55, 1.79], ["O", -0.86, -1.5, -2.68], ["O", 2.16, 1.42, -2.08], ["O", 3.3, -0.42, -0.37], ["O", 1.83, -1.17, -2.61]]}}}, "notes": {"on all the methods": ["Charges from +4 to 0 were calculated, in a supercell of 64 atoms whose images lie 10.4 Å apart. There, at one mean-value k-point, away from Γ, VASP relaxed 113 defect structures with PBEsol, and then, with r²SCAN, the best at each charge that the defect held. A relaxation stops, often at its first step in the second functional, once it is predicted to gain under 4 meV more in the first or 8 meV in the second (16 after its first step), and that gain is counted. One that runs out of steps may have up to 50 meV left. The size correction (after Kumagai and Oba) uses a static permittivity of 10 to 61 by axis. Of the structures in PBEsol, 60 began from random places, at charges of +4, +3, +2, +1 and 0, and 13 of these came to no usable end. Where PBEsol left other forms near the best there, the lowest few were relaxed in r²SCAN too. Last, two in PBEsol began from the best structure of a nearby charge. That stage, with its finds carried to nearby charges, lowered the first supercell's own state by 0.12 eV at +4 and 0.16 eV at +3. Since the first supercell's size can decide between close structures, five more of them, at charges of +3, +2 and 0, were relaxed in r²SCAN in a larger one too. So was one that came of relaxing a winner's structure at a nearby charge in the first supercell, at a charge of +1. For the charge +3 such a structure lies 0.36 eV (12% of HSE06's gap) below the earlier choice there, and 0.10 eV above it in the first supercell. It takes that one's place in both cells. A structure that was replaced didn't go on to the hybrids, in which it could be the lower.", "Only its likeliest places and some random ones were calculated, so a lower one may have been missed.", "A guest that takes a host atom's site, and leaves that atom between the others, can count as this defect too, but the search often misses such forms. The values aren't compared with those of the two as separate defects, which may cost less.", "At a charge of 0 the larger supercell changed the energy by far more than is usual, so the two cells may have relaxed to different structures, and the energies and levels there are less sure.", "Only the nearest neighbours are listed, so longer bonds may be left out.", "Every value leaves out spin–orbit coupling, which in r²SCAN narrows the host's gap by 0.05 eV (2%).", "The host was relaxed with its symmetry kept. On a coarser k-mesh that both codes took, VASP's gap with the supercell's PAW files differs from our DFT code's in HSE06 by −0.182 eV (−5.9%), and in DD-RSH-CAM by −0.275 eV (−7.0%). The conduction-band bottom is set by our DFT code's gap, so depths below it from VASP's cells would change by as much against VASP's own.", "DD-RSH-CAM's share of exact exchange comes from the electronic permittivity in r²SCAN, and wasn't made self-consistent. Fitted to the screening in the random-phase approximation on r²SCAN's bands, its inverse range is 1.33 Å⁻¹.", "The search can still miss a lower structure. In 91 settled defects of a random sample, twelve further random starting structures at each charge that they held lowered the least energy at some Fermi level by over 0.1 eV in 11, in r²SCAN's first supercell. The median of those falls was 0.4 eV (17% of the gap), and the largest 1.9 eV. Counting unstable charges too, 27 of 424 states fell by over 0.1 eV. This record's values include no such further random structures.", "At a charge of +4 and +3, the stage with random starts replaced the search's earlier state, for a gain of under 0.5 eV. That earlier state may not have gone on to any larger supercell or hybrid, where it could be the lower. ", "To scale any error here, 0.1 eV is 3.2% of this crystal's gap in HSE06. The tests and other runs of ours that the methods' notes cite mostly used earlier builds of the programs."], "on r²SCAN": ["Aligned by the mean electrostatic potential, HSE06's valence-band top lies 0.67 eV below r²SCAN's, and its conduction-band bottom 0.33 eV above r²SCAN's, whose gap is 2.10 eV with the supercell's settings. Unless it is said below, a deep level stays put while those edges move, so its depth changes by that edge's shift.", "With r²SCAN, VASP also relaxed the states that are stable or nearly so in a larger supercell, of 160 atoms whose images lie 13.9 Å apart, and corrected them likewise. That changed their energies by +0.06 eV at +4, −0.33 eV at +3, +0.15 eV at +2, −0.21 eV at +1 and −0.70 eV at 0. The results include those changes, while the structures are the first cell's. Any other charge takes the change of the nearest one that was repeated, or of that one's earlier structure where the larger cell chose another. Counting from the valence-band top, and with the structures that the larger cell chose, the first cell alone gave (+4/+2) at 1.08 eV; (+2/+1) not settled; (+1/0) not settled. Not all of that is settled. A still larger cell might move (+4/+3), (+3/+2), (+2/0) and the formation energy by up to as much again, either way.", "At a charge of 0 the electron has a wide orbital made of the band's own states, so that electron's energy is counted from the conduction-band bottom, and moves with it from r²SCAN to HSE06.", "At a charge of +2, with two unpaired electrons and 85% of the atoms' spin on one Ni, it has 6 O at 2.08 to 2.20 Å. At a charge of +3, with one unpaired electron and 68% of the atoms' spin on one Ni, it has 4 O at 1.77 to 1.85 Å. At a charge of +4, it has 6 O at 1.85 to 2.05 Å. At a charge of 0, with two unpaired electrons and 40% of the atoms' spin on one Ni, it has 6 O at 2.05 to 2.15 Å.", "From its element at 0 K, whatever else that would form, it costs 0.46 eV less.", "At a charge of +3 the defect can capture an electron from the conduction-band bottom, which frees 1.61 eV. The atoms then rearrange, by 20.1 amu^½ Å in mass-weighted distance. An atom moves by 1.5 Å or more, even to the nearest copy of the final structure. Any error in HSE06's gap passes into these energies. The two charges' structures weren't found in matching places and orientations, and copies that are alike in the crystal can differ in energy in this supercell at its one k-point. So the final state was relaxed again from its copy nearest the initial structure, and ended 0.07 eV lower. With the atoms held, the captured electron's level lies near its band as the supercell's own run has that, which needn't be at the edge from which these energies count. So it may be mixed with that band's states, which would weaken the forces, and the relaxation energy, the phonons' energy, the Huang–Rhys factor, the barrier and any emission aren't settled. One pair of parabolas doesn't describe so long a move, so the phonons' energy, the Huang–Rhys factor and the barrier can't be trusted. This isn't the light of a transition within Ni's own d or f shells, which wasn't calculated. In our tests of an earlier version of this method in GaN, emission peaks were 0.15 to 0.9 eV too low, or 4 to 26% of its gap.", "Where Ni has a partly filled d or f shell, its levels are less sure, since r²SCAN misplaces such a shell. No run was made at a negative charge, since the search stops where PBEsol shows no level of the defect's own for more electrons, so such a state isn't ruled out.", "The charge +1 may be stable, since it gives way only to a state with a further electron in a wide orbital, which so small a cell favours. So its energy and levels aren't settled.", "These numbers aren't settled, and are only for information. The charges that came out stable are +4, +3, +2 and 0. With the Fermi level at the valence-band top, the formation energy came out at −1.74 eV at a charge of +1 and 0.95 eV at 0. Counted from the valence-band top, the runs put the level (+2/0) at 2.73 eV.", "O₂ is taken as no richer than at 1000 K and 1 bar, and all else is at 0 K. With the Fermi level less than 2.26 eV above the valence-band top its energy is below zero, so it would form until it had pushed the Fermi level back.", "The energy at a charge of 0 and the levels beside it aren't settled, since they turn on whether one of its orbitals shifts with a band edge from r²SCAN to HSE06. Its structure at a charge of +1 isn't described here, and may differ by bonds that are broken or made. In such a compound of W, HSE06's gap may be too wide as well as too narrow, and the levels' depths err with it. The edges' error also passes into the formation energies of charged states, and of those with a shallow or localised carrier.", "The chemical potentials rest on energies at 0 K in r²SCAN, by our DFT code, of the elements, the host and any competing phases, each relaxed within its symmetry and searched for lower magnetic states in small cells. Those phases were picked from lists of known and predicted crystals by earlier calculations and learned potentials' estimates, so one may have been missed. Unmeasured cells that seem to be only the host with a little of the guest weren't counted.", "The potentials depend on a compound of which our lists have no measured structure. If it isn't really so stable, the defect would usually cost less.", "No charge more positive than +4 was calculated, though it may reach one, so a level may be missing, and the formation energy too high."], "on HSE06": ["Our DFT code then relaxed the perfect cell and seven of the defect's structures in HSE06, on the same lattice. The perfect cell's atoms moved by up to 0.07 Å, which gained 0.29 eV, and the defect's structures were given the same moves beforehand. The valence-band top and the gap of 3.17 eV are HSE06's by our DFT code for the crystal's own cell, whose atoms were relaxed likewise, but on a k-mesh and with its symmetry kept. That widened the gap by 0.06 eV.", "At each structure's end our DFT code searched for a lower electronic state, with the net spin free. The atoms were held in that search, so it can miss a state that is lower only once they have moved. For the states that count it found none more than 0.03 eV lower.", "At a charge of +4 the defect was also relaxed from the structure and spin that it has in DD-RSH-CAM, which gave no clearly lower state that it holds tightly.", "With r²SCAN, VASP also relaxed the states that are stable or nearly so in a larger supercell, of 160 atoms whose images lie 13.9 Å apart, and corrected them likewise. That changed their energies by +0.06 eV at +4, −0.33 eV at +3, +0.15 eV at +2, −0.21 eV at +1 and −0.70 eV at 0. HSE06 wasn't run in that cell, and its energies at those charges are given the same changes. A still larger cell might move a level by up to as much again, either way. Any other charge takes the change of the nearest one that was repeated, or of that one's earlier structure where the larger cell chose another.", "As the Fermi level rises through the gap, the defect's charge goes from +3 to +2, then 0. (+3/+2) lies 1.32 eV above the valence-band top and 1.85 eV below the conduction-band bottom. (+2/0) lies 2.52 eV above the valence-band top and 0.65 eV below the conduction-band bottom. It takes more than one electron at once, but there the charge +1 lies 0.09 eV higher, so near that a negative U isn't shown. No negative state was found to be stable in the gap.", "Counting from the valence-band top, the study from r²SCAN's energies, in HSE06's gap of 3.10 eV on r²SCAN's structure, has (+4/+3) at 0.74 eV; (+3/+2) at 1.50 eV; (+2/0) at 2.74 eV. Not all of that study's levels are settled.", "At a charge of +2, with two unpaired electrons and 87% of the atoms' spin on one Ni, it has 6 O at 2.06 to 2.23 Å. At a charge of +3, with one unpaired electron and 76% of the atoms' spin on one Ni, it has 4 O at 1.74 to 1.84 Å. At a charge of 0, with two unpaired electrons and 41% of the atoms' spin on one Ni, it has 6 O at 2.04 to 2.21 Å.", "The defect's own relaxation in HSE06 gained 0.12 eV at +4, 0.10 eV at +3, 0.04 eV at +2, 0.04 eV at +1 and 0.07 eV at 0.", "At a charge of +3 the defect can capture an electron from the conduction-band bottom, which frees 1.85 eV. The atoms then rearrange, by 20.4 amu^½ Å in mass-weighted distance, and give 1.61 eV to phonons, so the emission peaks at 0.24 eV. That relaxation includes its change of −0.51 eV from the first supercell to the larger one in r²SCAN, since that cell changed the two charges' energies unequally. Of the first supercell's 2.12 eV, 0.19 eV is the correction for the cell's size, mostly for the ions' polarisation beyond it. The motion and its forces are only those within the cell. An atom moves by 1.5 Å or more, even to the nearest copy of the final structure. Any error in HSE06's gap passes into these energies. So this capture's relaxation probably includes a step from one well to another, which one pair of parabolas doesn't describe, and no phonon energy, Huang–Rhys factor, barrier or width is given. The two charges' structures weren't found in matching places and orientations, and copies that are alike in the crystal can differ in energy in this supercell at its one k-point. So the final state was relaxed again from its copy nearest the initial structure, and ended 0.06 eV lower. The relaxation above is to the state as first found, and is unsure by at least that difference, which is 4% of it. This isn't the light of a transition within Ni's own d or f shells, which wasn't calculated. By these energies so much of what the capture frees goes to phonons that it would hardly give light, so its peak is only for information. This hybrid's light, as it's calculated here, wasn't checked against measurement.", "Where Ni has a partly filled d or f shell, its levels are less sure, since its starting structures and spins come from semilocal functionals, and a hybrid too can misplace such a shell. No run was made at a negative charge, since the search stops where PBEsol shows no level of the defect's own for more electrons, so such a state isn't ruled out.", "In such a compound of W, HSE06's gap may be too wide as well as too narrow, and the levels' depths err with it."], "on DD-RSH-CAM": ["Our DFT code then relaxed the perfect cell and seven of the defect's structures in DD-RSH-CAM, on the same lattice. The perfect cell's atoms moved by up to 0.17 Å, which gained 1.23 eV, and the defect's structures were given the same moves beforehand. The valence-band top and the gap of 3.86 eV are DD-RSH-CAM's by our DFT code for the crystal's own cell, whose atoms were relaxed likewise, but on a k-mesh and with its symmetry kept. That narrowed the gap by 0.04 eV. DD-RSH-CAM's share of exact exchange falls from 100% at short range to 19% at long range, which is the inverse of the crystal's electronic permittivity, and is half way between at 0.4 Å. Where a band edge is made of d levels whose shell isn't full, DD-RSH-CAM's gap can be far too wide: by 1 to 3 eV in the monoxides from MnO to NiO (Liu et al., 2020, J. Phys.: Condens. Matter 32, 015502). In our tests it is 0.7 eV too wide in TiO₂, whose shell is empty, and in LiCoO₂, whose cobalt has no moment, it is 6.5 eV where HSE06 gives 4.2.", "At each structure's end our DFT code searched for a lower electronic state, with the net spin free. The atoms were held in that search, so it can miss a state that is lower only once they have moved. At a charge of +4 the state that counts is that search's, with opposed moments and no net spin, and lies 2.29 eV below the state with no net spin from which the search began, which is part of its gain on relaxing.", "At a charge of +4 the defect was also relaxed from the structure and spin that it has in HSE06, which gave no clearly lower state that it holds tightly.", "With r²SCAN, VASP also relaxed the states that are stable or nearly so in a larger supercell, of 160 atoms whose images lie 13.9 Å apart, and corrected them likewise. That changed their energies by +0.06 eV at +4, −0.33 eV at +3, +0.15 eV at +2, −0.21 eV at +1 and −0.70 eV at 0. DD-RSH-CAM wasn't run in that cell, and its energies at those charges are given the same changes. A still larger cell might move a level by up to as much again, either way. Any other charge takes the change of the nearest one that was repeated, or of that one's earlier structure where the larger cell chose another.", "As the Fermi level rises through the gap, the defect's charge goes from +4 to +3, then +2, then 0. (+4/+3) lies 0.87 eV above the valence-band top and 2.99 eV below the conduction-band bottom. (+3/+2) lies 1.04 eV above the valence-band top and 2.82 eV below the conduction-band bottom. (+2/0) lies 2.99 eV above the valence-band top and 0.87 eV below the conduction-band bottom. It takes more than one electron at once (negative U), and there the charge +1 lies 0.14 eV higher. No negative state was found to be stable in the gap.", "Counting from the valence-band top, the study from r²SCAN's energies, in HSE06's gap of 3.1 eV, has (+4/+3) at 0.74 eV; (+3/+2) at 1.50 eV; (+2/0) at 2.74 eV. That puts (+4/+3) 2.36 eV, (+3/+2) 1.61 eV and (+2/0) 0.37 eV below HSE06's conduction-band bottom. Not all of that study's levels are settled.", "At a charge of +2, with two unpaired electrons and 92% of the atoms' spin on one Ni, it has 6 O at 2.06 to 2.28 Å. At a charge of +3, with one unpaired electron and 78% of the atoms' spin on one Ni, it has 4 O at 1.79 to 1.82 Å. At a charge of +4, it has 6 O at 2.11 to 2.16 Å. At a charge of 0, with two unpaired electrons and 42% of the atoms' spin on one Ni, it has 6 O at 2.05 to 2.28 Å.", "The defect's own relaxation in DD-RSH-CAM gained 2.78 eV at +4, 0.34 eV at +3, 0.16 eV at +2, 0.13 eV at +1 and 0.16 eV at 0.", "At a charge of +3 the defect can capture an electron from the conduction-band bottom, which frees 2.82 eV. The atoms then rearrange, by 20.7 amu^½ Å in mass-weighted distance, and give 1.51 eV to phonons, so the emission peaks at 1.31 eV. That relaxation includes its change of −0.51 eV from the first supercell to the larger one in r²SCAN, since that cell changed the two charges' energies unequally. Of the first supercell's 2.02 eV, 0.23 eV is the correction for the cell's size, mostly for the ions' polarisation beyond it. The motion and its forces are only those within the cell. An atom moves by 1.5 Å or more, even to the nearest copy of the final structure. Any error in DD-RSH-CAM's gap passes into these energies. So this capture's relaxation probably includes a step from one well to another, which one pair of parabolas doesn't describe, and no phonon energy, Huang–Rhys factor, barrier or width is given. The two charges' structures weren't found in matching places and orientations, and copies that are alike in the crystal can differ in energy in this supercell at its one k-point. So the final state was relaxed again from its copy nearest the initial structure, and ended 0.06 eV lower. The relaxation above is to the state as first found, and is unsure by at least that difference, which is 4% of it. This isn't the light of a transition within Ni's own d or f shells, which wasn't calculated. This hybrid's light, as it's calculated here, wasn't checked against measurement.", "Where Ni has a partly filled d or f shell, its levels are less sure, since its starting structures and spins come from semilocal functionals, and a hybrid too can misplace such a shell. No run was made at a negative charge, since the search stops where PBEsol shows no level of the defect's own for more electrons, so such a state isn't ruled out.", "The charge +3 is stable by only 0.09 eV, which is within this method's error, so it may not be stable at all.", "The search can miss holes that are trapped on separate anions, and the hybrid was given a further start for them only where its notes say so, on one choice of atoms. So a state with several holes may lie lower than any here, by some tenths of an eV or more, which would move or add levels on the valence band's side.", "No charge more positive than +4 was calculated, though it may reach one, so a level may be missing, and the formation energy too high."]}, "run_times": ["HSE06 single point, with a search for lower states, in our DFT code, 2 runs (64 to 65 atoms): 432 to 768 s each on 8 vCPUs (AMD EPYC).", "HSE06 relaxation, with a search for lower states, in our DFT code, 9 runs (64 to 65 atoms): 259 to 3,655 s each on 8 vCPUs (AMD EPYC, Intel Xeon).", "HSE06 band edges of the host in our DFT code (16 atoms): 20 s on 16 vCPUs (AMD EPYC).", "HSE06 relaxation of the host's own cell in our DFT code (16 atoms): 77 s on 8 vCPUs (AMD EPYC).", "HSE06 band edges of the host in our DFT code (16 atoms): 58 s on 8 vCPUs (Intel Xeon).", "DD-RSH-CAM single point, with a search for lower states, in our DFT code, 2 runs (64 to 65 atoms): 435 to 2,157 s each on 8 vCPUs (AMD EPYC).", "DD-RSH-CAM relaxation, with a search for lower states, in our DFT code, 10 runs (64 to 65 atoms): 460 to 10,795 s each on 8 vCPUs (AMD EPYC, Intel Xeon).", "DD-RSH-CAM band edges of the host in our DFT code (16 atoms): 30 s on 16 vCPUs (AMD EPYC).", "DD-RSH-CAM relaxation of the host's own cell in our DFT code (16 atoms): 395 s on 8 vCPUs (Intel Xeon).", "DD-RSH-CAM band edges of the host in our DFT code (16 atoms): 154 s on 8 vCPUs (Intel Xeon).", "HSE06 single point of a reference in our DFT code (1 atoms): 104 s on 8 vCPUs (AMD EPYC).", "r²SCAN single point, with a search for lower states, in our DFT code, 5 runs (64 to 65 atoms): 38 to 89 s each on 8 vCPUs (AMD EPYC).", "r²SCAN single point of a reference in our DFT code (1 atoms): 5 s on 8 vCPUs (AMD EPYC).", "G₀W₀ of the host in our DFT code (16 atoms): 9 s on 16 vCPUs (AMD EPYC).", "G₀W₀ of a doped supercell in our DFT code (65 atoms): 66 s on 16 vCPUs (AMD EPYC)."]}